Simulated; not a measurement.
{"material": "P6₃/mmc MnSb(10-10) on Fd-3m PrPt₂(100)", "family": "joints between two conductors", "design": {"substrate": "PrPt2", "film": "MnSb", "fit": 1}, "method": "One abrupt interface between two stoichiometric slabs in vacuum, at 0 K, with the film strained to the substrate. Indices are on the axes of each space group's standard setting. Each crystal was relaxed beforehand in r²SCAN+rVV10 in VASP. The learned potential PET-MAD ranked its faces and endings, and with D3 chose the arrangement, and but for magnetic metals and some other magnets set the film's thinning and inner displacements and each slab's far face, which DFT holds as they are. r²SCAN+rVV10 in our DFT code (PAW, 480 eV, dipole correction) relaxed up to 6 Å on each side of the interface, and the same atoms of each slab alone, for up to three pairs of endings. The values are those of the pair with the highest work of separation less the cost of its two cuts, which is the potential's less what the bare slabs gain in DFT.", "check_against_measurements": {"summary": "The works were compared with published values for 30 pairs. The 6 pairs of solid elements, whose values rest on estimated surface energies, were 0.27 J/m² off (root mean square), but the 24 of a metal on a carbide, nitride or boride, mostly measured as liquid drops and then raised by 28% (the median by which the solid metals' calculated surface energies exceed their liquids' measured surface tensions), were 1.3 J/m² too high on average, and their differences hardly beat predicting none (1.15 against 1.26 J/m²). The work functions of 41 faces, nearly all of elements, were 0.31 eV off, and 0.11 eV too low on average. Works between other compounds, and the distance, are unchecked. About a fifth of the library was added after this comparison: most of its magnets, ordered alloys and semimetals, every crystal of over 24 atoms, and those with Pr, Nd or a noble gas.", "properties": {"work of separation": {"bar": "missed, with an error in a change of 1.18 J/m², against a bar of 0.45 and 1.44 for predicting no change", "least_change_taken_as_resolved": "1.45 J/m²"}, "contact potential": {"bar": "missed, with an error in a change of 0.41 eV, against a bar of 0.30 and 0.82 for predicting no change", "least_change_taken_as_resolved": "0.45 eV"}}}, "warnings": ["r²SCAN often makes a magnetic metal's moments too large, as it may MnSb's.", "The 4f electrons of Pr are held in the core, as for a trivalent atom, by pslibrary's PAW files with an added f projector that was set by agreement with VASP.", "Nothing tests how far the two crystals would react in time, or whether this interface could be grown. Other faces, endings or oxygen contents can give very different values."], "substrate": {"formula": "PrPt2", "space_group": "Fd-3m", "lattice_lengths_A": [7.769, 7.769, 7.769], "face": "(100)", "cells_in_the_ending": 1, "outer_planes_before_relaxing": "Pt, Pr at 1.0 Å, Pt₂ at 1.9 Å, Pr at 2.9 Å (the cut goes through a plane of Pt₂, and leaves it partly filled, with Pt)", "on_the_relaxed_bare_face": "each element's outermost atom lies at a depth of 0.0 Å for Pt and 0.4 Å for Pr", "bare_work_function_eV": 3.69}, "film": {"formula": "MnSb", "space_group": "P6_3/mmc", "lattice_lengths_A": [4.125, 4.125, 5.763], "face": "(10-10)", "cells_in_the_ending": 1, "outer_planes_before_relaxing": "Sb, Mn₂ at 1.2 Å, Sb at 2.4 Å", "on_the_relaxed_bare_face": "each element's outermost atom lies at a depth of 0.0 Å for Sb and 1.2 Å for Mn", "note": "The lattice lengths are the unstrained crystal's, and the bare levels the strained film's.", "bare_work_function_eV": 4.77}, "fit": "4 cells of MnSb(10-10) on 3 of PrPt₂(100), with [0001] along [011], in 90.5 Å² and 118 atoms; the film is strained by −0.1% and −4.7% in the plane and +2.6% along its normal", "values": {"work_of_separation_J_per_m2": 2.31, "shortest_distance_across_A": 2.57, "contact_potential_eV": 1.08}, "standard_errors": {}, "definitions": {"work_of_separation_J_per_m2": "The energy to part the interface into two relaxed slabs, with the film still strained.", "shortest_distance_across_A": "The shortest distance between an atom of the substrate and one of the film.", "contact_potential_eV": "The film's work function less the substrate's, on the bare faces that join."}, "search": ["the learned potential PET-MAD, with D3's dispersion, relaxed 30 placings of 3 pairs of endings, and has a work of separation of 2.78 J/m² for this one", "PrPt₂ ends, before relaxing and in one cell of its face, in Pt, Pr at 1.0 Å, Pt₂ at 1.9 Å, Pr at 2.9 Å (the cut goes through a plane of Pt₂, and leaves it partly filled, with Pt)", "MnSb ends, before relaxing and in one cell of its face, in Sb, Mn₂ at 1.2 Å, Sb at 2.4 Å", "the potential has no spin, and was given La in place of Pr and V in place of Mn", "in the search, magnetic MnSb kept its bulk's structure throughout"], "other_endings": ["in the same DFT with PrPt₂ ending in Pr, Pt₂ at 1.0 Å, Pr at 1.9 Å, Pt₂ at 2.9 Å, which ranks 0.24 J/m² behind: contact potential +1.88 eV and work of separation 1.94 J/m², with a bare work function of 2.90 eV for PrPt₂ and Sb–Pt nearest across (its joined cell's furthest atom, of Pr, moved 0.30 Å)", "in the same DFT with PrPt₂ ending in Pt₂, Pr at 1.0 Å, Pt₂ at 1.9 Å, Pr at 2.9 Å, which ranks 0.32 J/m² behind: contact potential +0.53 eV and work of separation 1.93 J/m², with a bare work function of 4.24 eV for PrPt₂ and Mn–Pt nearest across (its joined cell's furthest atom, of Sb, moved 0.79 Å)"], "bonding": "shortest distance across 2.57 Å (Mn–Pt, the film's atom first); contacts within 1.17 times their covalent radii and 0.7 Å of both atoms' shortest: Mn–Pt 6.6 per nm² at 2.57–2.87 Å, Sb–Pt 13.3 per nm² at 2.67–2.97 Å, Mn–Pr 4.4 per nm² at 3.11–3.42 Å, Sb–Pr 6.6 per nm² at 3.11–3.41 Å", "magnetism": ["bulk MnSb is ferromagnetic, with 3.8 µB on Mn and 3.7 µB for each formula unit, which came lowest from 6 collinear starts in VASP's r²SCAN before it was relaxed, by 80 meV for each magnetic atom; longer and non-collinear orders weren't tried, and the real crystal's may differ", "in our DFT code's spheres, which differ from VASP's, its magnetic atoms nearest the interface have 3.6 to 4.0 µB on Mn, against 3.8 µB on Mn at the bare face; inside the slab they have 3.7 µB on Mn", "with spins started as in the bulk, the joined cell has 115.2 µB, and its parts 115.9"], "moments_of_the_structures_atoms_bohr_magnetons": [-0.0, -0.0, -0.0, -0.0, -0.0, -0.01, 0.0, -0.0, 0.0, 0.0, -0.01, 0.0, -0.01, 0.0, -0.02, -0.02, -0.02, 0.1, -0.0, -0.0, -0.0, -0.0, -0.0, -0.01, -0.0, -0.0, -0.0, -0.01, -0.0, 0.0, -0.01, 0.0, 0.0, -0.0, -0.02, 0.06, -0.0, -0.0, -0.0, -0.0, -0.0, -0.01, -0.0, -0.0, -0.01, -0.0, -0.0, 0.01, -0.01, 0.0, -0.0, 0.0, -0.06, 0.06, -0.22, 3.87, 3.87, -0.17, -0.18, 3.67, 3.68, -0.17, -0.17, 3.69, 3.75, -0.16, -0.17, 4.01, 3.82, -0.05, -0.23, 3.87, 3.87, -0.17, -0.18, 3.67, 3.68, -0.17, -0.17, 3.69, 3.6, -0.14, -0.17, 3.73, 3.76, -0.1, -0.23, 3.87, 3.87, -0.17, -0.18, 3.67, 3.68, -0.17, -0.17, 3.69, 3.6, -0.16, -0.17, 3.58, 3.9, -0.1, -0.23, 3.87, 3.87, -0.17, -0.18, 3.68, 3.68, -0.17, -0.17, 3.69, 3.75, -0.17, -0.17, 3.73, 3.76, -0.05], "structure": {"cell_A": [[5.493, 0.0, 0.0], [0.0, 16.48, 0.0], [0.0, 0.0, 38.4]], "symbols": "Pt Pr Pt Pt Pr Pt Pt Pr Pt Pt Pr Pt Pt Pr Pt Pt Pr Pt Pt Pr Pt Pt Pr Pt Pt Pr Pt Pt Pr Pt Pt Pr Pt Pt Pr Pt Pt Pr Pt Pt Pr Pt Pt Pr Pt Pt Pr Pt Pt Pr Pt Pt Pr Pt Sb Mn Mn Sb Sb Mn Mn Sb Sb Mn Mn Sb Sb Mn Mn Sb Sb Mn Mn Sb Sb Mn Mn Sb Sb Mn Mn Sb Sb Mn Mn Sb Sb Mn Mn Sb Sb Mn Mn Sb Sb Mn Mn Sb Sb Mn Mn Sb Sb Mn Mn Sb Sb Mn Mn Sb Sb Mn Mn Sb Sb Mn Mn Sb", "substrate_atoms": 54, "positions_from_the_learned_potential_A": [[4.45, 16.47, 6.51], [0.16, 2.75, 6.82], [2.67, 1.35, 8.06], [2.66, 4.14, 8.05], [0.08, 0.01, 9.01], [1.35, 2.74, 9.98], [4.11, 2.75, 9.95], [2.79, 16.48, 10.95], [0.0, 4.12, 11.94], [0.0, 1.37, 11.94], [2.78, 2.75, 12.91], [4.06, 0.03, 13.86], [1.3, 16.48, 13.87], [0.08, 2.74, 14.91], [2.55, 1.34, 15.81], [2.55, 4.15, 15.82], [4.94, 16.44, 17.0], [4.21, 2.74, 17.45], [4.45, 5.48, 6.51], [0.16, 8.25, 6.82], [2.67, 6.84, 8.06], [2.66, 9.63, 8.05], [0.08, 5.5, 9.01], [1.35, 8.24, 9.98], [4.11, 8.24, 9.95], [2.79, 5.49, 10.95], [0.0, 9.61, 11.94], [0.0, 6.87, 11.94], [2.78, 8.26, 12.94], [4.05, 5.46, 13.85], [1.29, 5.49, 13.88], [0.05, 8.17, 14.95], [2.66, 6.94, 15.72], [2.89, 9.6, 15.95], [4.94, 5.52, 17.0], [4.8, 8.56, 18.14], [4.45, 10.97, 6.51], [0.16, 13.74, 6.82], [2.67, 12.34, 8.06], [2.66, 15.12, 8.05], [0.08, 10.99, 9.01], [1.35, 13.73, 9.98], [4.11, 13.74, 9.95], [2.79, 10.98, 10.95], [0.0, 15.11, 11.94], [0.0, 12.36, 11.94], [2.77, 13.71, 12.94], [4.2, 10.98, 13.94], [1.47, 10.98, 13.89], [0.04, 13.8, 14.95], [2.88, 12.37, 15.94], [2.65, 15.03, 15.72], [0.15, 10.98, 16.65], [4.8, 13.4, 18.13], [4.81, 10.98, 31.89], [3.43, 13.04, 30.66], [0.69, 13.04, 30.66], [2.06, 15.1, 29.44], [4.81, 13.04, 28.22], [3.43, 15.1, 27.0], [0.69, 15.1, 27.0], [2.06, 13.04, 25.78], [4.81, 10.98, 24.55], [3.43, 13.04, 23.33], [0.69, 13.04, 23.33], [2.06, 15.1, 22.11], [4.81, 13.04, 20.89], [3.43, 10.98, 19.67], [0.69, 10.98, 19.67], [2.06, 13.04, 18.44], [4.81, 15.1, 31.89], [3.43, 0.68, 30.66], [0.69, 0.68, 30.66], [2.06, 2.74, 29.44], [4.81, 0.68, 28.22], [3.43, 2.74, 27.0], [0.69, 2.74, 27.0], [2.06, 0.68, 25.78], [4.81, 15.1, 24.55], [3.43, 0.68, 23.33], [0.69, 0.68, 23.33], [2.06, 2.74, 22.11], [4.81, 0.68, 20.89], [3.43, 15.1, 19.67], [0.69, 15.1, 19.67], [2.06, 0.68, 18.44], [4.81, 2.74, 31.89], [3.43, 4.8, 30.66], [0.69, 4.8, 30.66], [2.06, 6.86, 29.44], [4.81, 4.8, 28.22], [3.43, 6.86, 27.0], [0.69, 6.86, 27.0], [2.06, 4.8, 25.78], [4.81, 2.74, 24.55], [3.43, 4.8, 23.33], [0.69, 4.8, 23.33], [2.06, 6.86, 22.11], [4.81, 4.8, 20.89], [3.43, 2.74, 19.67], [0.69, 2.74, 19.67], [2.06, 4.8, 18.44], [4.81, 6.86, 31.89], [3.43, 8.92, 30.66], [0.69, 8.92, 30.66], [2.06, 10.98, 29.44], [4.81, 8.92, 28.22], [3.43, 10.98, 27.0], [0.69, 10.98, 27.0], [2.06, 8.92, 25.78], [4.81, 6.86, 24.55], [3.43, 8.92, 23.33], [0.69, 8.92, 23.33], [2.06, 10.98, 22.11], [4.81, 8.92, 20.89], [3.43, 6.86, 19.67], [0.69, 6.86, 19.67], [2.06, 8.92, 18.44]], "relaxed_positions_A": [[4.45, 16.47, 6.51], [0.16, 2.75, 6.82], [2.67, 1.35, 8.06], [2.66, 4.14, 8.05], [0.08, 0.01, 9.01], [1.35, 2.74, 9.98], [4.11, 2.75, 9.95], [2.79, 16.48, 10.95], [0.0, 4.12, 11.94], [0.0, 1.37, 11.94], [2.77, 2.75, 12.92], [4.05, -0.0, 13.84], [1.3, 16.45, 13.9], [0.06, 2.75, 14.85], [2.63, 1.35, 15.78], [2.63, 4.14, 15.78], [5.2, 16.53, 16.89], [4.22, 2.75, 17.55], [4.45, 5.48, 6.51], [0.16, 8.25, 6.82], [2.67, 6.84, 8.06], [2.66, 9.63, 8.05], [0.08, 5.5, 9.01], [1.35, 8.24, 9.98], [4.11, 8.24, 9.95], [2.79, 5.49, 10.95], [0.0, 9.61, 11.94], [0.0, 6.87, 11.94], [2.77, 8.24, 12.91], [4.05, 5.49, 13.84], [1.3, 5.52, 13.9], [0.05, 8.16, 14.83], [2.7, 6.91, 15.82], [2.83, 9.62, 15.76], [5.2, 5.44, 16.89], [4.56, 8.24, 17.71], [4.45, 10.97, 6.51], [0.16, 13.74, 6.82], [2.67, 12.34, 8.06], [2.66, 15.12, 8.05], [0.08, 10.99, 9.01], [1.35, 13.73, 9.98], [4.11, 13.74, 9.95], [2.79, 10.98, 10.95], [0.0, 15.11, 11.94], [0.0, 12.36, 11.94], [2.77, 13.73, 12.91], [4.15, 10.99, 13.84], [1.4, 10.99, 13.85], [0.05, 13.81, 14.83], [2.83, 12.36, 15.76], [2.71, 15.06, 15.82], [-0.02, 10.99, 16.63], [4.56, 13.73, 17.71], [4.72, 10.98, 31.85], [3.35, 13.04, 30.62], [0.6, 13.04, 30.62], [1.98, 15.1, 29.4], [4.72, 13.04, 28.18], [3.35, 15.1, 26.96], [0.6, 15.1, 26.96], [1.98, 13.04, 25.74], [4.72, 10.98, 24.51], [3.35, 13.03, 23.29], [0.6, 13.02, 23.27], [1.99, 15.11, 22.1], [4.68, 12.99, 20.86], [3.34, 10.98, 19.3], [0.59, 10.98, 19.67], [1.8, 13.32, 18.04], [4.72, 15.1, 31.85], [3.35, 0.68, 30.62], [0.6, 0.68, 30.62], [1.98, 2.74, 29.4], [4.72, 0.68, 28.18], [3.35, 2.74, 26.96], [0.6, 2.74, 26.96], [1.98, 0.68, 25.74], [4.72, 15.1, 24.51], [3.36, 0.69, 23.3], [0.61, 0.66, 23.35], [1.89, 2.74, 22.15], [4.8, 0.66, 20.93], [3.34, 15.06, 19.7], [0.59, 15.07, 19.73], [2.28, 0.75, 18.5], [4.72, 2.74, 31.85], [3.35, 4.8, 30.62], [0.6, 4.8, 30.62], [1.98, 6.86, 29.4], [4.72, 4.8, 28.18], [3.35, 6.86, 26.96], [0.6, 6.86, 26.96], [1.98, 4.8, 25.74], [4.72, 2.74, 24.51], [3.36, 4.8, 23.3], [0.61, 4.83, 23.35], [1.99, 6.86, 22.1], [4.8, 4.83, 20.93], [3.38, 2.74, 19.98], [0.59, 2.75, 19.42], [2.28, 4.74, 18.5], [4.72, 6.86, 31.85], [3.35, 8.92, 30.62], [0.6, 8.92, 30.62], [1.98, 10.98, 29.4], [4.72, 8.92, 28.18], [3.35, 10.98, 26.96], [0.6, 10.98, 26.96], [1.98, 8.92, 25.74], [4.72, 6.86, 24.51], [3.35, 8.94, 23.29], [0.6, 8.94, 23.27], [2.02, 10.98, 22.0], [4.68, 8.97, 20.86], [3.35, 6.91, 19.7], [0.59, 6.9, 19.74], [1.8, 8.65, 18.04]], "largest_force_eV_per_A": 0.077}, "run_times": ["structure search with the learned potential PET-MAD and D3 (118 atoms): 255 s on 16 vCPUs (AMD EPYC).", "r²SCAN+rVV10 relaxation of a slab in our DFT code, 6 runs (54 to 118 atoms): 93 to 3,663 s each on 16 vCPUs (AMD EPYC).", "r²SCAN+rVV10 single point of a slab in our DFT code, 3 runs (118 atoms): 245 to 358 s each on 60 vCPUs (AMD EPYC, Intel Xeon).", "r²SCAN+rVV10 single point of a slab in our DFT code, 4 runs (54 to 64 atoms): 36 to 74 s each on 16 vCPUs (AMD EPYC).", "r²SCAN+rVV10 relaxation of a slab in our DFT code, 2 runs (118 atoms): 1,388 to 2,676 s each on 60 vCPUs (AMD EPYC, Intel Xeon).", "r²SCAN+rVV10 relaxation of a slab in our DFT code, with no result as it stopped with an error, 4 runs: 729 to 942 s each on 16 vCPUs (AMD EPYC)."]}